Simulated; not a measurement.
{"formula": "C18H8B2N4O4", "space_group": "P-1", "property": "effective masses", "method": {"name": "r²SCAN+rVV10 without spin–orbit coupling or phonons, as the bare bands' conductivity masses, averaged over each edge's carriers at 300 K", "program": "The DFT code and BoltzTraP2 26.3.1", "known_error": "We have no test on crystals of molecules or on bands as narrow as its electrons', whose masses depend strongly on the functional, and whose real carriers often hop as small polarons."}, "notes": ["A carrier's mass is the harmonic mean over directions.", "The distance to the next band is the least at one k-point, among the states within 0.1 eV of the edge.", "Values are capped at 50 mₑ. A heavier mass is only rough, and the interpolation's noise can make it far too light.", "Coordinates of k are in the reciprocal axes of the conventional cell."], "caution": "Some of these results are doubtful; see the notes after them.", "values": {"electron_mass_mₑ": 3.4, "electron_masses_by_direction_mₑ": {"at 4° from b": 1.5, "at 13° from the normal to the ab plane": 5.9, "at 3° from the normal to the bc plane": 27}, "electron_density_of_states_mass_mₑ": 4.2, "effective_density_of_conduction_states_at_300_K_per_cm3": 2.1e+20, "conduction_bottom_at": "zone-boundary point k = (0.5, −0.5, 0)", "distance_to_the_next_conduction_band_eV": 2.78, "hole_mass_mₑ": 1.2, "hole_masses_by_direction_mₑ": {"at 18° from b": 0.51, "along [011]": 2.1, "normal to the bc plane": "over 50"}, "hole_density_of_states_mass_mₑ": 3.4, "effective_density_of_valence_states_at_300_K_per_cm3": 1.6e+20, "valence_top_at": "zone-boundary point k = (0, 0, 0.5)", "distance_to_the_next_valence_band_eV": 0.07}, "structure": {"cell": {"a": 5.755, "b": 5.941, "c": 12.451, "alpha": 100.1, "beta": 95.9, "gamma": 107.95}, "sites": [["C", "2i", 0.0434, 0.2751, 0.0818], ["C", "2i", 0.068, 0.6036, 0.985], ["C", "2i", 0.1336, 0.3905, 0.7473], ["C", "2i", 0.1292, 0.6951, 0.6497], ["C", "2i", 0.1246, 0.4181, 0.3867], ["C", "2i", 0.1216, 0.7234, 0.2895], ["C", "2i", 0.2652, 0.604, 0.7172], ["C", "2i", 0.257, 0.6292, 0.3579], ["C", "2i", 0.3246, 0.7105, 0.027], ["H", "2i", 0.232, 0.3072, 0.798], ["H", "2i", 0.2153, 0.8896, 0.2646], ["H", "2i", 0.4628, 0.6911, 0.7445], ["H", "2i", 0.4529, 0.7179, 0.3882], ["B", "2i", -0.0007, 0.1007, 0.4607], ["O", "2i", 0.2095, 0.8945, 0.6049], ["O", "2i", 0.2075, 0.2913, 0.4547], ["N", "2i", 0.1323, 0.1695, 0.1332], ["N", "2i", 0.467, 0.2044, 0.9365]], "relaxed_in": "r²SCAN+rVV10", "starting_structure": "a measured one from the Crystallography Open Database"}, "ground_state": {"method": "r²SCAN+rVV10", "program": "dft", "energy_above_hull_meV_per_atom": 457, "magnetic_order": "none"}, "notes_on_the_results": {"notes": ["Holes, whose edge lies at the zone-boundary point k = (0, 0, 0.5): 0.51 mₑ at 18° from b, 2.10 along [011] and 220 normal to the bc plane, with a harmonic mean of 1.23. Their density-of-states mass, with all bands and valleys, is 3.42 mₑ. At the edge's own wavevector, the next band lies 0.27 eV lower. Among the states within 0.1 eV of the edge, that vertical distance falls to about 0.07 eV.", "The gap of these bands, 0.54 eV, is well under HSE06's with spin–orbit coupling, 1.08, so their edges may be other states than the real ones, or have other shapes.", "The remaining notes are on the crystal's structure and ground state.", "Its volume ends 6% smaller than in the measured structure from which it began. The calculation leaves out thermal and zero-point expansion.", "In our tests on crystals of molecules, so narrow a gap in r²SCAN+rVV10 was typically 25 to 40% narrower than HSE06's, which may itself be too narrow."]}, "run_times": {"this_property": ["r²SCAN+rVV10 single point with band energies, 5 runs (36 atoms, 72 k-points): from 14 s (bands at 74 k-points) to 36 s (bands at 320 k-points) on 16 vCPUs, summing to 2.5 min.", "BoltzTraP2, band interpolation and Boltzmann transport (36 atoms, 3 bands, 597 irreducible k-points): 6 s on 4 vCPUs (AMD EPYC).", "Together these used 41 vCPU-minutes."]}}